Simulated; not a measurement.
{"series": "Permittivity and gap: perovskite ATiO₃, as a (001) film at +2% biaxial strain", "what_changes": "A", "about": "These values are gathered from the members' own records, and the series may have further members that aren't given here. A pair of members is compared in the methods that have both. The methods disagree on it if two put it in opposite orders, each by more than any stated margin, and it's otherwise too close to tell if one is within that margin. Signs are counted likewise. A percentage is null where the mean size is within the margin. Agreement between methods doesn't show that they're right.", "quantities": [{"quantity": "1000 over the static permittivity normal to the film", "methods_and_checks": [{"for": ["Ba", "Pb"], "about": "DFT in VASP at 0 K, in small ordered cells, from structures that the learned potential PET-MAD proposed. Each functional has its own relaxations. A ferroelectric cell's permittivity is that of one frozen domain. So a dopant or strain that makes it more polar can lower it here, and yet raise it at room temperature, by bringing the Curie point nearer. No such permittivity has a check against measurements. Of the checks against measurements that bear on such cells, r²SCAN+rVV10 passed 2 and missed 3, as the members' records say."}, {"for": ["Ca"], "about": "DFT in VASP at 0 K, in small ordered cells, from structures that the learned potential PET-MAD proposed. Each functional has its own relaxations. A ferroelectric cell's permittivity is that of one frozen domain. So a dopant or strain that makes it more polar can lower it here, and yet raise it at room temperature, by bringing the Curie point nearer. No such permittivity has a check against measurements. Of the checks against measurements that bear on such cells, r²SCAN+rVV10 passed 2 and missed 3, as the members' records say. Undoped CaTiO₃'s permittivity in r²SCAN+rVV10 is about 290 to 590 along its axes, against a measured 170 at room temperature (quoted by Železný and others)."}, {"for": ["Sr"], "about": "DFT in VASP at 0 K, in small ordered cells, from structures that the learned potential PET-MAD proposed. Each functional has its own relaxations. A ferroelectric cell's permittivity is that of one frozen domain. So a dopant or strain that makes it more polar can lower it here, and yet raise it at room temperature, by bringing the Curie point nearer. No such permittivity has a check against measurements. Of the checks against measurements that bear on such cells, r²SCAN+rVV10 passed 2 and missed 3, as the members' records say. Undoped SrTiO₃ is slightly ferroelectric here in r²SCAN+rVV10 and PBEsol, but not in the LDA, so a change that undoes this can raise its permittivity. The real crystal isn't polar even when cold, because of its ions' quantum motion, which is left out here."}], "members": [{"member": "Ba", "note": "By formal charges, its ions' shifts give a polarisation in µC/cm² of 28.6 in r²SCAN+rVV10, 28.6 in PBEsol and 25.6 in the LDA. Its own record lists a doubt.", "r²SCAN+rVV10": 7.3, "PBEsol": 7.3, "LDA": 9.3}, {"member": "Ca", "note": "By formal charges, its ions' shifts give a polarisation in µC/cm² of 19.1 in r²SCAN+rVV10, 20.4 in PBEsol and 15.6 in the LDA. Its own record lists a doubt.", "r²SCAN+rVV10": 12.7, "PBEsol": 12.1, "LDA": 13.7}, {"member": "Pb", "note": "By formal charges, its ions' shifts give a polarisation in µC/cm² of 53.7 in r²SCAN+rVV10, 54.6 in PBEsol and 49.9 in the LDA. Its own record lists a doubt.", "r²SCAN+rVV10": 8.1, "PBEsol": 8.3, "LDA": 6.4}, {"member": "Sr", "note": "By formal charges, its ions' shifts give a polarisation in µC/cm² of 24.1 in r²SCAN+rVV10, 26.2 in PBEsol and 22.6 in the LDA. Its own record lists a doubt.", "r²SCAN+rVV10": 10.3, "PBEsol": 9.5, "LDA": 11.1}], "agreement": {"margin": 0.4, "all methods": {"on_each_member's_sign": {"agree": 4, "disagree": 0}, "on_each_pair's_order": {"agree": 5, "disagree": 1}}, "PBEsol against r²SCAN+rVV10": {"on_each_member's_sign": {"agree": 4, "disagree": 0}, "on_each_pair's_order": {"agree": 6, "disagree": 0}, "mean_difference": -0.3, "mean_absolute_difference_as_percent_of_the_mean_size": 4.2, "mean_absolute_difference_in_changes_between_members_as_percent_of_their_mean_size": 19.6}, "LDA against r²SCAN+rVV10": {"on_each_member's_sign": {"agree": 4, "disagree": 0}, "on_each_pair's_order": {"agree": 5, "disagree": 1}, "mean_difference": 0.525, "mean_absolute_difference_as_percent_of_the_mean_size": 14.3, "mean_absolute_difference_in_changes_between_members_as_percent_of_their_mean_size": 61.4}}}, {"quantity": "1000 over the mean static permittivity", "methods_and_checks": [{"for": ["Ba", "Pb"], "about": "DFT in VASP at 0 K, in small ordered cells, from structures that the learned potential PET-MAD proposed. Each functional has its own relaxations. A ferroelectric cell's permittivity is that of one frozen domain. So a dopant or strain that makes it more polar can lower it here, and yet raise it at room temperature, by bringing the Curie point nearer. No such permittivity has a check against measurements. Of the checks against measurements that bear on such cells, r²SCAN+rVV10 passed 2 and missed 3, as the members' records say."}, {"for": ["Ca"], "about": "DFT in VASP at 0 K, in small ordered cells, from structures that the learned potential PET-MAD proposed. Each functional has its own relaxations. A ferroelectric cell's permittivity is that of one frozen domain. So a dopant or strain that makes it more polar can lower it here, and yet raise it at room temperature, by bringing the Curie point nearer. No such permittivity has a check against measurements. Of the checks against measurements that bear on such cells, r²SCAN+rVV10 passed 2 and missed 3, as the members' records say. Undoped CaTiO₃'s permittivity in r²SCAN+rVV10 is about 290 to 590 along its axes, against a measured 170 at room temperature (quoted by Železný and others)."}, {"for": ["Sr"], "about": "DFT in VASP at 0 K, in small ordered cells, from structures that the learned potential PET-MAD proposed. Each functional has its own relaxations. A ferroelectric cell's permittivity is that of one frozen domain. So a dopant or strain that makes it more polar can lower it here, and yet raise it at room temperature, by bringing the Curie point nearer. No such permittivity has a check against measurements. Of the checks against measurements that bear on such cells, r²SCAN+rVV10 passed 2 and missed 3, as the members' records say. Undoped SrTiO₃ is slightly ferroelectric here in r²SCAN+rVV10 and PBEsol, but not in the LDA, so a change that undoes this can raise its permittivity. The real crystal isn't polar even when cold, because of its ions' quantum motion, which is left out here."}], "members": [{"member": "Ba", "note": "By formal charges, its ions' shifts give a polarisation in µC/cm² of 28.6 in r²SCAN+rVV10, 28.6 in PBEsol and 25.6 in the LDA. Its own record lists a doubt.", "r²SCAN+rVV10": 15.7, "PBEsol": 15.2, "LDA": 16.9}, {"member": "Ca", "note": "By formal charges, its ions' shifts give a polarisation in µC/cm² of 19.1 in r²SCAN+rVV10, 20.4 in PBEsol and 15.6 in the LDA. Its own record lists a doubt.", "r²SCAN+rVV10": 13.9, "PBEsol": 14.6, "LDA": 11.8}, {"member": "Pb", "note": "By formal charges, its ions' shifts give a polarisation in µC/cm² of 53.7 in r²SCAN+rVV10, 54.6 in PBEsol and 49.9 in the LDA. Its own record lists a doubt.", "r²SCAN+rVV10": 5.9, "PBEsol": 6.2, "LDA": 5.3}, {"member": "Sr", "note": "By formal charges, its ions' shifts give a polarisation in µC/cm² of 24.1 in r²SCAN+rVV10, 26.2 in PBEsol and 22.6 in the LDA. Its own record lists a doubt.", "r²SCAN+rVV10": 13.0, "PBEsol": 12.8, "LDA": 11.7}], "agreement": {"margin": 0.4, "all methods": {"on_each_member's_sign": {"agree": 4, "disagree": 0}, "on_each_pair's_order": {"agree": 5, "disagree": 0, "too_close_to_tell": 1}}, "PBEsol against r²SCAN+rVV10": {"on_each_member's_sign": {"agree": 4, "disagree": 0}, "on_each_pair's_order": {"agree": 6, "disagree": 0}, "mean_difference": 0.075, "mean_absolute_difference_as_percent_of_the_mean_size": 3.5, "mean_absolute_difference_in_changes_between_members_as_percent_of_their_mean_size": 13.5}, "LDA against r²SCAN+rVV10": {"on_each_member's_sign": {"agree": 4, "disagree": 0}, "on_each_pair's_order": {"agree": 5, "disagree": 0, "too_close_to_tell": 1}, "mean_difference": -0.7, "mean_absolute_difference_as_percent_of_the_mean_size": 10.7, "mean_absolute_difference_in_changes_between_members_as_percent_of_their_mean_size": 35.0}}}, {"quantity": "the permittivity between fields of ±1 MV/cm normal to the film", "methods_and_checks": ["DFT in VASP at 0 K, in small ordered cells, from structures that the learned potential PET-MAD proposed. Each functional has its own relaxations. Of the checks against measurements that bear on such cells, r²SCAN+rVV10 passed none and missed 1, as the members' records say."], "members": [{"member": "Ba", "note": "Its own record lists a doubt.", "r²SCAN+rVV10": 112.0, "PBEsol": 113.0, "LDA": 97.4}, {"member": "Ca", "note": "Its own record lists a doubt.", "r²SCAN+rVV10": 76.7, "PBEsol": 79.5, "LDA": 71.4}, {"member": "Pb", "note": "Its own record lists a doubt.", "r²SCAN+rVV10": 121.0, "PBEsol": 119.0, "LDA": 149.0}, {"member": "Sr", "note": "Its own record lists a doubt.", "r²SCAN+rVV10": 90.6, "PBEsol": 98.7, "LDA": 86.1}], "agreement": {"margin": 3.6, "all methods": {"on_each_member's_sign": {"agree": 4, "disagree": 0}, "on_each_pair's_order": {"agree": 6, "disagree": 0}}, "PBEsol against r²SCAN+rVV10": {"on_each_member's_sign": {"agree": 4, "disagree": 0}, "on_each_pair's_order": {"agree": 6, "disagree": 0}, "mean_difference": 2.48, "mean_absolute_difference_as_percent_of_the_mean_size": 3.5, "mean_absolute_difference_in_changes_between_members_as_percent_of_their_mean_size": 20.8}, "LDA against r²SCAN+rVV10": {"on_each_member's_sign": {"agree": 4, "disagree": 0}, "on_each_pair's_order": {"agree": 6, "disagree": 0}, "mean_difference": 0.9, "mean_absolute_difference_as_percent_of_the_mean_size": 13.1, "mean_absolute_difference_in_changes_between_members_as_percent_of_their_mean_size": 83.3}}}, {"quantity": "the gap, in eV", "methods_and_checks": ["DFT in VASP at 0 K, in small ordered cells, from structures that the learned potential PET-MAD proposed. Each functional has its own relaxations, but for the hybrids and any G₀W₀, which are on the r²SCAN+rVV10 structures. Of the checks against measurements that bear on such cells, HSE06 passed 1 and missed none, as the members' records say."], "members": [{"member": "Ba", "note": "Its own record lists a doubt.", "r²SCAN+rVV10": 2.72, "PBEsol": 2.31, "LDA": 2.2, "HSE06": 3.85, "dielectric-dependent hybrid": 3.91}, {"member": "Ca", "note": "Its own record lists a doubt.", "r²SCAN+rVV10": 3.07, "PBEsol": 2.72, "LDA": 2.59, "HSE06": 4.23, "dielectric-dependent hybrid": 4.23}, {"member": "Pb", "note": "Its own record lists a doubt.", "r²SCAN+rVV10": 2.41, "PBEsol": 2.07, "LDA": 1.83, "HSE06": 3.28, "dielectric-dependent hybrid": 3.16}, {"member": "Sr", "note": "Its own record lists a doubt.", "r²SCAN+rVV10": 2.64, "PBEsol": 2.3, "LDA": 2.22, "HSE06": 3.78, "dielectric-dependent hybrid": 3.81}], "agreement": {"margin": 0.02, "all methods": {"on_each_member's_sign": {"agree": 4, "disagree": 0}, "on_each_pair's_order": {"agree": 5, "disagree": 0, "too_close_to_tell": 1}}, "PBEsol against r²SCAN+rVV10": {"on_each_member's_sign": {"agree": 4, "disagree": 0}, "on_each_pair's_order": {"agree": 5, "disagree": 0, "too_close_to_tell": 1}, "mean_difference": -0.36, "mean_absolute_difference_as_percent_of_the_mean_size": 13.3, "mean_absolute_difference_in_changes_between_members_as_percent_of_their_mean_size": 10.7}, "LDA against r²SCAN+rVV10": {"on_each_member's_sign": {"agree": 4, "disagree": 0}, "on_each_pair's_order": {"agree": 5, "disagree": 0, "too_close_to_tell": 1}, "mean_difference": -0.5, "mean_absolute_difference_as_percent_of_the_mean_size": 18.5, "mean_absolute_difference_in_changes_between_members_as_percent_of_their_mean_size": 25.2}, "HSE06 against r²SCAN+rVV10": {"on_each_member's_sign": {"agree": 4, "disagree": 0}, "on_each_pair's_order": {"agree": 6, "disagree": 0}, "mean_difference": 1.07, "mean_absolute_difference_as_percent_of_the_mean_size": 39.7, "mean_absolute_difference_in_changes_between_members_as_percent_of_their_mean_size": 42.7}, "dielectric-dependent hybrid against r²SCAN+rVV10": {"on_each_member's_sign": {"agree": 4, "disagree": 0}, "on_each_pair's_order": {"agree": 6, "disagree": 0}, "mean_difference": 1.07, "mean_absolute_difference_as_percent_of_the_mean_size": 39.4, "mean_absolute_difference_in_changes_between_members_as_percent_of_their_mean_size": 64.6}}}]}